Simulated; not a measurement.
{"formula": "Ga3PTe3", "space_group": "Cm", "property": "effective masses", "method": {"name": "r²SCAN+rVV10 without spin–orbit coupling or phonons, as the bare bands' conductivity masses, averaged over each edge's carriers at 300 K", "program": "The DFT code and BoltzTraP2 26.3.1", "known_error": "Our tests don't cover masses that fail their checks, or that are from a gap under 0.1 eV."}, "notes": ["Carrier masses, by BoltzTraP2 on the DFT code's bands in r²SCAN+rVV10 without spin–orbit coupling, whose gap is 0.05 eV. They are averaged over the carriers in all of a band edge's valleys at 300 K, with one relaxation time. The figures in these notes are only a guide, and aren't given as values."], "caution": "Some of these results are doubtful; see the notes after them.", "values": {"electron_mass_mₑ": null, "hole_mass_mₑ": null}, "structure": {"cell": {"a": 13.499, "b": 4.046, "c": 7.1, "beta": 99.13}, "sites": [["Ga", "2a", 0, 0, 0], ["Ga", "2a", 0.2455, 0, 0.7589], ["Ga", "2a", 0.4991, 0, 0.5454], ["P", "2a", 0.0657, 0, 0.7087], ["Te", "2a", 0.3092, 0, 0.4418], ["Te", "2a", 0.5778, 0, 0.2153], ["Te", "2a", 0.8051, 0, 0.9905]], "relaxed_in": "r²SCAN+rVV10", "starting_structure": "a calculated one, made by putting other elements into a structure from the Materials Project or the Crystallography Open Database and relaxing it with the learned potential PET-OMat"}, "ground_state": {"method": "r²SCAN+rVV10", "program": "dft", "energy_above_hull_meV_per_atom": 43, "magnetic_order": "none"}, "notes_on_the_results": {"notes": ["Electrons, whose edge lies at Γ: 0.19 mₑ at 5° from the normal to the bc plane and 0.12 across that direction, with a harmonic mean of 0.14. Their density-of-states mass, with all bands and valleys, is 0.13 mₑ. At the edge's own wavevector, the next band lies 1.11 eV higher. Among the states within 0.1 eV of the edge, that vertical distance falls to about 0.97 eV.", "Holes, whose edge lies at Γ: 0.18 mₑ along b, 0.95 at 12° from the normal to the ab plane and 9.55 at 12° from a, with a harmonic mean of 0.45. Their density-of-states mass, with all bands and valleys, is 1.17 mₑ. At the edge's own wavevector, the next band lies 0.79 eV lower. Among the states within 0.1 eV of the edge, that vertical distance falls to about 0.74 eV.", "With a gap under 0.1 eV the masses are unsure, since a slight error in the levels could close it, or change a light mass greatly.", "The remaining notes are on the crystal's structure and ground state.", "Another structure of this formula, one built by analogy in space group Pmn2_1, lies 9 meV per atom below the crystal.", "In r²SCAN+rVV10, a gap as narrow as this crystal's is often half the real one, or less."]}, "run_times": {"this_property": ["r²SCAN+rVV10 single point with band energies, 5 runs (7 atoms, 240 k-points): from 13 s (bands at 80 k-points) to 25 s (bands at 320 k-points) on 16 vCPUs (AMD EPYC), summing to 96 s.", "BoltzTraP2, band interpolation and Boltzmann transport (7 atoms, 2 bands, 569 irreducible k-points): 4 s on 4 vCPUs (AMD EPYC).", "Together these used 26 vCPU-minutes."]}}